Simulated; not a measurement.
{"material": "amorphous SiO₂/largely crystalline HfO₂ with an oxide layer of 75% Pr and 25% Gd", "family": "dipole layers between amorphous silica and largely crystalline hafnia", "design": {"dopant": "Pr", "codopant": "Gd", "share": 25}, "added_cations_1e14_per_cm2": {"Gd": 1.81, "Pr": 5.44}, "method": "Learned potentials made this structure. NEP89 quenched the two films, and PET-MAD relaxed them, and then, with every mass set to 25 u, melted the middle of the stack at 5000 K, held it at 3200 K for 4.5 ps, cooled it to 1400 K in 9 ps and then to 100 K, and relaxed it. r²SCAN in VASP at 420 eV (PAW, Γ point, dipole correction) then relaxed it for up to 12 steps, towards 0.12 eV/Å. Atoms tagged 0 stayed where the potentials put them, and those tagged 2 moved as one body. A threshold shift is the vacuum step of a blank, which is the same stack with a layer of HfO₂, less this stack's. The learned potential is poor for open 4f shells, so it melted Y in place of Gd, and only the DFT relaxation tells the two apart. There Gd is trivalent, with its 4f electrons held in the core, so their levels are left out of the gap. The learned potential is poor for open 4f shells, so it melted La in place of Pr, and only the DFT relaxation tells the two apart. There Pr is trivalent, with its 4f electrons held in the core, so their levels are left out of the gap. Our DFT code has no PAW file of Eu, Gd or Yb with 4f in the core, so VASP calculated these cells. The undoped ones are our DFT code's.", "check_against_measurements": "This method missed its check: for six elements, differences between mean shifts were 0.32 V off, where 0.25 was allowed and predicting no change gives 0.44. That supports a large change's direction, and not its size. The other quantities are unchecked. Measured with Gd alone, in other stacks: about −0.35 V from a cap of unknown dose, though +0.11 V without the gate's silicon overlayer (Caraveo-Frescas et al., Applied Physics Letters, 2012). No measured shift was compared for Pr.", "limits": "There is no silicon channel, gate metal or fixed charge, and the layer was put at the interface by hand. The potentials have no explicit long-range electrostatics. PET-MAD's energies favour large dipoles more than r²SCAN's do, so it probably exaggerates differences between layers. The slab's free faces can set its gap. The melt's height is fixed by an assumed volume for each oxide, which the added thickness mostly repeats.", "note": "This is one small glass. Its step scatters from glass to glass by 0.6 to 1.2 V, depending on the layer, so only the mean of many is a prediction. A state's shares are of its weight inside VASP's PAW spheres, and another division would give other shares.", "caution": "Some of these results are doubtful; see the notes after them.", "zero_of_the_shifts": "The blank only adds HfO₂ to HfO₂, which should shift nothing, yet its vacuum step lies 0.26 ± 0.05 V from that of the stack with no layer, for an unknown cause. So the zero of these shifts is unsure by about that much, and those from the blank were mostly more negative than the measured ones.", "threshold_shift_of_all_cells_V": {"mean": -0.551, "standard_error": 0.065, "cells": 128, "mean_from_the_stack_with_no_layer": -0.287}, "r2SCAN": {"vacuum_step_hafnia_less_silica_eV": -0.567, "slab_gap_eV": 3.98, "highest_filled_state_shares": {"O": 0.94, "Si": 0.0, "Hf": 0.03, "Pr": 0.03, "Gd": 0.01}, "lowest_empty_state_shares": {"O": 0.12, "Si": 0.0, "Hf": 0.87, "Pr": 0.01, "Gd": 0.0}, "threshold_shift_V": 0.113, "largest_force_left_eV_per_angstrom": 0.088, "dopants": {"Gd": {"effective_coordination_number": 6.07, "oxygen_bond_angstrom": 2.326, "share_of_its_oxygens_on_Si": 0.36, "share_of_its_oxygens_on_Hf": 0.55}, "Pr": {"effective_coordination_number": 5.7, "oxygen_bond_angstrom": 2.409, "share_of_its_oxygens_on_Si": 0.52, "share_of_its_oxygens_on_Hf": 0.44}}, "Si_O_Si_bridges": 42, "oxygens_on_one_Si": 12, "O_O_bonds": 0}, "structure_from_the_learned_potentials": {"cell_angstrom": [10.5, 10.5, 30.0], "elements": "O O Si Si Si O O O Si O O Si O O Si O Si O Si Si O O O O O Si O Si O O O O Si O Si Si O O Si O O O O Si O O O O O O Si O O Si O O O O O O Si O Si O Si Si O O O Si Si O O O O O O O Hf O O Hf O Hf O Hf Hf O Hf O Hf Hf O O Hf O O O Hf O O O O O O Hf O O Hf O O Hf O O Hf O Hf O Hf O Hf Hf Hf O Hf O Hf O O O Hf O O O O O O O O O Hf O O Hf Pr O O O O Gd O O Pr O O Gd Pr O O Pr O O Pr Pr", "tags": "11100011100110011011101000011110000000100010011110101111001111101011100022111121112122111221121122212221122111211111211112212211121212112211111211111111111111111111", "positions_angstrom": [[5.34, 9.038, 10.893], [8.365, 1.532, 12.967], [0.795, 6.182, 11.325], [5.177, 0.056, 7.085], [10.236, 8.836, 7.471], [8.065, 0.122, 8.784], [3.322, 3.676, 12.476], [1.518, 0.239, 11.023], [8.34, 6.003, 11.088], [1.141, 4.42, 7.865], [4.697, 5.555, 5.905], [1.926, 3.31, 11.757], [8.23, 4.526, 11.597], [2.021, 5.082, 5.5], [1.091, 3.98, 6.298], [0.202, 10.332, 13.435], [3.384, 9.701, 14.733], [6.965, 6.523, 7.048], [7.614, 0.399, 12.109], [4.89, 5.159, 9.667], [1.107, 6.244, 9.723], [5.476, 10.496, 8.648], [7.471, 8.515, 9.552], [4.266, 1.364, 6.686], [8.49, 2.088, 7.056], [3.159, 6.142, 6.03], [2.283, 10.496, 5.715], [5.305, 0.066, 10.245], [0.85, 4.533, 11.777], [2.016, 2.649, 10.289], [5.268, 6.748, 9.727], [9.384, 10.019, 6.675], [2.674, 8.983, 6.228], [4.204, 9.258, 6.806], [2.622, 1.268, 6.698], [8.585, 3.684, 6.712], [8.774, 4.814, 7.892], [2.877, 6.382, 7.618], [2.373, 1.107, 9.905], [6.706, 0.15, 6.479], [2.934, 7.616, 5.347], [1.292, 8.655, 7.06], [7.106, 9.883, 13.238], [8.154, 0.487, 7.206], [1.854, 2.555, 6.12], [8.785, 10.11, 11.225], [3.285, 4.887, 9.604], [6.435, 0.877, 11.071], [8.192, 6.316, 9.518], [9.471, 7.399, 7.278], [4.878, 4.388, 12.572], [7.084, 4.106, 6.121], [7.082, 7.018, 11.614], [1.493, 0.154, 16.82], [9.76, 6.65, 11.57], [3.775, 8.276, 14.169], [10.009, 3.853, 5.866], [5.543, 4.683, 8.268], [2.799, 0.233, 13.527], [1.778, 6.908, 12.304], [8.732, 9.555, 9.735], [5.383, 4.38, 11.0], [1.382, 0.495, 12.659], [2.164, 1.002, 8.258], [6.285, 7.802, 10.381], [2.068, 5.464, 8.681], [1.996, 1.595, 16.307], [3.884, 0.808, 10.402], [5.549, 3.439, 13.698], [8.352, 6.4, 7.911], [6.032, 5.204, 6.795], [10.206, 9.215, 9.052], [9.345, 3.297, 23.009], [1.84, 10.158, 22.39], [9.986, 1.747, 21.254], [7.072, 6.774, 19.316], [9.614, 10.033, 19.367], [8.049, 5.728, 17.259], [3.282, 8.558, 22.839], [4.861, 1.506, 17.516], [7.524, 4.52, 20.946], [8.159, 8.718, 19.072], [9.924, 8.642, 24.653], [5.89, 3.69, 21.694], [1.87, 1.563, 24.315], [3.051, 1.522, 22.652], [6.01, 10.358, 17.078], [4.925, 5.665, 21.738], [5.944, 6.875, 17.483], [4.099, 3.34, 22.805], [8.657, 1.379, 22.804], [0.615, 0.158, 20.474], [1.275, 8.599, 20.182], [6.781, 4.714, 23.549], [5.873, 10.411, 21.757], [8.546, 8.153, 14.7], [9.736, 6.992, 22.768], [7.183, 7.705, 24.58], [5.907, 6.578, 23.628], [2.242, 10.407, 18.373], [9.85, 10.133, 22.514], [1.475, 3.514, 22.515], [1.951, 8.61, 24.469], [6.741, 1.868, 21.975], [2.106, 6.633, 18.63], [0.596, 6.884, 24.228], [1.694, 6.773, 22.53], [2.197, 1.692, 20.758], [5.709, 7.286, 20.716], [2.342, 5.008, 20.714], [1.863, 4.989, 24.538], [3.74, 4.895, 19.045], [9.341, 2.924, 15.784], [0.364, 1.898, 18.968], [3.65, 1.708, 19.047], [3.762, 8.433, 20.767], [8.69, 5.201, 22.77], [0.13, 4.708, 18.885], [0.769, 3.34, 20.402], [4.538, 6.794, 19.135], [0.794, 6.586, 20.256], [2.994, 5.134, 22.829], [0.482, 3.346, 24.209], [6.976, 9.027, 20.692], [8.353, 8.501, 23.175], [9.866, 1.381, 24.497], [3.032, 8.392, 18.922], [10.015, 4.997, 21.121], [4.599, 0.725, 20.481], [7.35, 10.295, 23.173], [8.916, 6.465, 15.572], [9.886, 5.172, 24.55], [8.075, 5.097, 14.501], [5.367, 8.349, 22.391], [7.358, 6.875, 22.149], [2.656, 4.2, 15.37], [3.912, 6.725, 23.89], [4.278, 10.482, 23.077], [5.991, 6.614, 15.588], [4.707, 8.734, 17.659], [8.592, 5.116, 19.259], [8.114, 3.35, 18.393], [5.159, 4.9, 17.577], [0.658, 10.231, 24.103], [9.321, 3.538, 13.329], [9.547, 7.141, 19.416], [7.324, 8.496, 17.257], [0.279, 5.87, 15.443], [4.742, 3.395, 20.0], [8.94, 1.303, 17.975], [7.488, 0.821, 16.119], [10.39, 10.486, 16.675], [7.1, 3.694, 16.255], [4.63, 5.887, 13.068], [2.563, 3.381, 18.516], [8.95, 10.285, 14.705], [2.53, 6.289, 14.328], [2.226, 9.488, 15.891], [4.688, 10.482, 15.287], [3.748, 2.35, 14.861], [1.251, 2.186, 12.767], [7.172, 0.13, 18.68], [6.115, 7.789, 13.745], [0.802, 3.759, 16.75]]}, "structure_after_r2SCAN": {"cell_angstrom": [10.5, 10.5, 30.0], "elements": "O O Si Si Si O O O Si O O Si O O Si O Si O Si Si O O O O O Si O Si O O O O Si O Si Si O O Si O O O O Si O O O O O O Si O O Si O O O O O O Si O Si O Si Si O O O Si Si O O O O O O O Hf O O Hf O Hf O Hf Hf O Hf O Hf Hf O O Hf O O O Hf O O O O O O Hf O O Hf O O Hf O O Hf O Hf O Hf O Hf Hf Hf O Hf O Hf O O O Hf O O O O O O O O O Hf O O Hf Pr O O O O Gd O O Pr O O Gd Pr O O Pr O O Pr Pr", "tags": "11100011100110011011101000011110000000100010011110101111001111101011100022111121112122111221121122212221122111211111211112212211121212112211111211111111111111111111", "positions_angstrom": [[5.397, 9.095, 10.89], [8.395, 1.681, 12.818], [0.783, 6.31, 11.263], [5.177, 0.056, 7.085], [10.236, 8.836, 7.471], [8.065, 0.122, 8.784], [3.357, 3.787, 12.424], [1.422, 0.378, 11.014], [8.327, 6.05, 11.083], [1.141, 4.42, 7.865], [4.697, 5.555, 5.905], [1.943, 3.446, 11.707], [8.231, 4.576, 11.588], [2.021, 5.082, 5.5], [1.091, 3.98, 6.298], [0.136, 10.523, 13.448], [3.337, 10.003, 14.726], [6.965, 6.523, 7.048], [7.56, 0.544, 12.046], [4.9, 5.219, 9.651], [1.073, 6.283, 9.658], [5.476, 10.496, 8.648], [7.484, 8.5, 9.458], [4.266, 1.364, 6.686], [8.49, 2.088, 7.056], [3.159, 6.142, 6.03], [2.283, 10.496, 5.715], [5.288, 0.119, 10.232], [0.883, 4.68, 11.758], [2.054, 2.736, 10.26], [5.263, 6.813, 9.655], [9.384, 10.019, 6.675], [2.674, 8.983, 6.228], [4.204, 9.258, 6.806], [2.622, 1.268, 6.698], [8.585, 3.684, 6.712], [8.774, 4.814, 7.892], [2.877, 6.382, 7.618], [2.345, 1.166, 9.901], [6.706, 0.15, 6.479], [2.934, 7.616, 5.347], [1.292, 8.655, 7.06], [6.929, 10.165, 13.227], [8.154, 0.487, 7.206], [1.854, 2.555, 6.12], [8.668, 10.096, 11.23], [3.29, 4.945, 9.627], [6.405, 1.013, 10.98], [8.164, 6.301, 9.506], [9.471, 7.399, 7.278], [4.868, 4.606, 12.542], [7.084, 4.106, 6.121], [7.075, 7.088, 11.576], [1.364, 0.596, 16.705], [9.738, 6.742, 11.521], [3.812, 8.563, 14.258], [10.009, 3.853, 5.866], [5.543, 4.683, 8.268], [2.736, 0.435, 13.463], [1.766, 7.127, 12.164], [8.724, 9.55, 9.732], [5.428, 4.492, 10.996], [1.304, 0.667, 12.643], [2.164, 1.002, 8.258], [6.293, 7.845, 10.318], [2.068, 5.464, 8.681], [1.83, 2.009, 16.094], [3.839, 0.797, 10.399], [5.543, 3.787, 13.769], [8.352, 6.4, 7.911], [6.032, 5.204, 6.795], [10.206, 9.215, 9.052], [9.258, 3.883, 22.761], [1.753, 10.744, 22.142], [9.939, 2.33, 21.025], [6.99, 7.387, 19.064], [9.498, 10.644, 19.218], [8.064, 6.333, 17.027], [3.195, 9.144, 22.591], [4.712, 2.11, 17.278], [7.416, 5.137, 20.713], [8.079, 9.333, 18.845], [9.837, 9.227, 24.406], [5.822, 4.273, 21.491], [1.783, 2.149, 24.067], [2.964, 2.107, 22.404], [5.901, 10.953, 16.915], [4.846, 6.261, 21.507], [5.86, 7.502, 17.291], [4.012, 3.926, 22.557], [8.57, 1.964, 22.557], [0.553, 0.734, 20.218], [1.185, 9.149, 19.959], [6.694, 5.3, 23.302], [5.791, 10.993, 21.542], [8.458, 8.427, 14.514], [9.649, 7.577, 22.52], [7.096, 8.29, 24.332], [5.82, 7.164, 23.381], [2.098, 10.974, 18.262], [9.764, 10.719, 22.266], [1.388, 4.099, 22.268], [1.864, 9.195, 24.221], [6.668, 2.464, 21.753], [2.042, 7.196, 18.418], [0.51, 7.47, 23.981], [1.607, 7.359, 22.282], [2.116, 2.305, 20.519], [5.635, 7.876, 20.489], [2.256, 5.597, 20.499], [1.776, 5.574, 24.29], [3.656, 5.514, 18.868], [9.313, 3.334, 15.702], [0.282, 2.529, 18.712], [3.606, 2.367, 18.893], [3.682, 9.052, 20.536], [8.603, 5.787, 22.522], [0.043, 5.294, 18.655], [0.674, 3.922, 20.179], [4.451, 7.401, 18.928], [0.69, 7.159, 20.007], [2.907, 5.72, 22.582], [0.395, 3.932, 23.962], [6.889, 9.603, 20.46], [8.266, 9.087, 22.927], [9.779, 1.967, 24.249], [2.93, 8.964, 18.71], [9.914, 5.584, 20.88], [4.513, 1.386, 20.336], [7.263, 10.88, 22.925], [9.013, 6.788, 15.328], [9.8, 5.758, 24.302], [8.088, 5.466, 14.294], [5.28, 8.935, 22.144], [7.273, 7.468, 21.919], [2.692, 4.56, 15.262], [3.825, 7.31, 23.642], [4.191, 11.068, 22.829], [5.907, 6.853, 15.477], [4.619, 9.3, 17.46], [8.503, 5.711, 19.021], [7.948, 3.99, 18.188], [5.159, 5.487, 17.517], [0.571, 10.817, 23.855], [9.336, 3.668, 13.334], [9.452, 7.748, 19.196], [7.204, 9.128, 17.021], [0.371, 6.2, 15.208], [4.647, 3.997, 19.815], [8.797, 1.973, 17.729], [7.339, 1.368, 15.922], [10.27, 10.876, 16.577], [6.814, 4.427, 16.051], [4.576, 6.135, 12.907], [2.513, 3.987, 18.32], [8.815, 10.581, 14.683], [2.554, 6.594, 14.202], [2.164, 9.871, 15.89], [4.584, 10.907, 15.202], [3.65, 2.613, 14.718], [1.216, 2.367, 12.731], [7.049, 0.734, 18.515], [6.106, 8.002, 13.596], [0.807, 4.188, 16.614]]}, "notes_on_the_results": {"known_limit": "Where our DFT code holds a lanthanide's 4f shell in the core, it uses pslibrary's PAW files with an added f projector. That projector was set by agreement with VASP, so a repeat in VASP isn't wholly independent. "}, "run_times": ["melt and quench of 2 cells with the learned potential PET-MAD, 64 runs (164 atoms): 1,934 to 5,823 s each on 4 vCPUs (AMD EPYC, Intel Xeon).", "r²SCAN relaxation in VASP, 128 runs (164 atoms): 898 to 4,539 s each on 16 vCPUs (AMD EPYC, Intel Xeon).", "HSE06 single point in VASP, 4 runs (164 atoms): 1,324 to 2,390 s each on 16 vCPUs (AMD EPYC, Intel Xeon)."]}